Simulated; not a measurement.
{"material": "WSSe (Se–W–S from the bottom) on MoSSe (S–Mo–Se from the bottom), antiparallel", "series": ["One layer on MoSSe (S–Mo–Se from the bottom), antiparallel, on a common lattice: the upper layer changes", "WSSe (Se–W–S from the bottom) on one layer, antiparallel, on a common lattice: the lower layer changes"], "method": "Plane-wave PAW DFT in VASP, with static nuclei and a dipole correction, for a free-standing stack. It's relaxed in r²SCAN+rVV10 at 380 eV and 12×12 k-points, and again in each of rev-vdW-DF2, optB86b-vdW and LDA, on that method's own lattice. The layers are strained to one lattice, at which their tensions cancel, so there is no moiré. HSE06-D3(BJ) gives single points on the r²SCAN+rVV10 structures, at 350 eV and 9×9 k-points. Levels are generalised Kohn–Sham ones, on the mesh and the lines of symmetry, or for HSE06 on its mesh and at the main method's edges and valleys. Spin–orbit coupling is left out unless it's named, and starts with spin were tried in r²SCAN+rVV10. Each layer's type of structure is assumed, and it may never have been made in that form. The whole upper layer is shifted along the cell's long diagonal, and at each shift only its mean place in the plane is held. Each stacking keeps its symmetry, which in the hollows is threefold. Barriers and stresses are read from a Fourier series through those energies and slopes. Real bilayers switch by moving their walls, so the barrier gives no coercive field. The FFT grids are set by hand, so that compared runs share them, and VASP warns wherever one is under its accurate size.", "definitions": "In the eclipsed stacking the facing anions lie over each other, and the hollow ones are a third and two thirds of the cell's long diagonal from it. A stacking's letters are its planes' sites from the bottom, with capitals for the anions and a space between layers. Two layers are parallel if the sites run the same way from the first plane of each to its second. The binding energy is against the layers alone on the same lattice, per area of one interface, and a spacing is between the facing planes of atoms. The potential's step is the electrostatic potential in the vacuum above less that below, and so is positive where the dipole points up. An electron's vacuum level is that much higher below than above. The polarisation is the dipole per area, which is ε₀ times the step. The moved electrons are those that cross the middle of a gap as the layers are put together.", "known_errors": ["Against measurements, r²SCAN+rVV10's mean absolute error, as a share of their mean, is 16% for the steps of BN's and four dichalcogenides' parallel stacks of 2 to 6 layers (chiefly Wang et al., arXiv:2108.07659, and Cao et al., arXiv:2407.20303; 14 values, mostly too low; 18% in changes between like cases, with 13 of 16 the right way; mark met); 2.8% for a BN bilayer's steps up to 1.7 GPa (arXiv:2609.30491; 5 values, mostly too high; 13% in changes between like cases, with 10 of 10 the right way; mark met); 6% for the splittings at K between the layers of WSe₂ (2 values; 36% in changes between like cases, with 1 of 1 the right way; mark met); 7% for bilayers' shear modes (10 values, mostly too low; 29% in changes between like cases, with 4 of 4 the right way; mark met); 6% for their breathing modes (7 values, mostly too low; 48% in changes between like cases, with 5 of 5 the right way; mark met); 51% for a shear wall's width in WS₂ (Weston et al., arXiv:1911.12664, who don't define it; 1 value, too high; mark missed); 0.3% for hexagonal layers' lattice constants, against their bulk crystals' (11 values, mostly too high; 2.2% in changes between like cases, with 53 of 53 the right way; mark met); 1.6% for the distances between layers' middles, against their bulk crystals' (13 values, mostly too high; 3.4% in changes between like cases, with 67 of 67 the right way; mark met). The marks are our own, and were set beforehand.", "Barriers and binding energies weren't checked against measurements. In an early sample of these bilayers, the bridge's energy differs from the RPA's by 6% (40 cases, and 30% at worst) in r²SCAN+rVV10, and by 77% (40 cases, mostly above, and 124% at worst) in HSE06-D3(BJ). Neither the RPA nor HSE06-D3(BJ) has its own spacings, on which that energy depends steeply.", "The LDA has no long-range dispersion. Its binding energies in an early sample of bilayers differ from r²SCAN+rVV10's by 34% (144 cases, mostly below, and 50% at worst).", "In an early sample, Quantum ESPRESSO differs from VASP by 7% (47 cases, mostly below, and at worst −9.9 against +1.9 mV) in the step, and 11% (56 cases, mostly below, and 18% at worst) in the bridge's energy. Each such percentage is the sum of the differences' sizes over the sum of the values'. A later case can differ by more than the sample's worst.", "A Janus layer's own step differs between the codes through Quantum ESPRESSO's potentials, which were made for PBE. In one MoSSe layer its step is 11% under VASP's with PseudoDojo's and 5% over with SG15's, while harder potentials move VASP's by under 2%.", "Band edges and gaps weren't checked against measurements. These methods' gaps, HSE06's included, are usually under a free layer's quasiparticle gap."], "layers_from_the_bottom": [{"layer": "MoSSe (S–Mo–Se from the bottom)", "structure": "trigonal prismatic (H)", "r²SCAN+rVV10": {"own_lattice_constant_A": 3.236, "strain_percent": 0.02, "size_of_its_own_step_V": 0.741}}, {"layer": "WSSe (Se–W–S from the bottom)", "structure": "trigonal prismatic (H)", "r²SCAN+rVV10": {"own_lattice_constant_A": 3.237, "strain_percent": -0.02, "size_of_its_own_step_V": 0.716}}], "symmetry": "The two hollow stackings aren't related by symmetry, so they can differ in energy, and their dipoles needn't be opposite.", "lattice_constant_A": {"r²SCAN+rVV10": 3.236, "rev-vdW-DF2": 3.231, "optB86b-vdW": 3.229, "LDA": 3.186}, "binding_energy_in_the_lower_hollow_meV_per_A2": {"r²SCAN+rVV10": 22.02, "LDA": 13.58}, "stackings": {"first hollow": {"sites": "AbA BaB", "spacing_A": {"r²SCAN+rVV10": 3.292, "rev-vdW-DF2": 3.195, "optB86b-vdW": 3.207, "LDA": 3.08}, "potential's_step_mV": {"r²SCAN+rVV10": 56.4, "rev-vdW-DF2": 59.5, "optB86b-vdW": 59.0, "LDA": 62.4, "HSE06-D3(BJ)": 61.0}, "upward_force_left_on_the_upper_layer_eV_per_A_per_cell": {"HSE06-D3(BJ)": -0.159}, "electrons_moved_up_1e12_per_cm2": {"r²SCAN+rVV10": [-0.93]}, "shear_mode_of_rigid_layers_per_cm": {"r²SCAN+rVV10": 17.6, "optB86b-vdW": 18.7, "LDA": 21.6}, "breathing_mode_of_rigid_layers_per_cm": {"r²SCAN+rVV10": 29.9, "rev-vdW-DF2": 31.2, "optB86b-vdW": 30.6, "LDA": 32.1}, "gap_eV": {"r²SCAN+rVV10": 1.378, "rev-vdW-DF2": 1.284, "rev-vdW-DF2 with spin–orbit coupling": 1.111, "optB86b-vdW": 1.303, "LDA": 1.268, "HSE06": 1.762}, "valence_and_conduction_edges_against_the_vacuum_above_eV": {"r²SCAN+rVV10": [-5.894, -4.516], "rev-vdW-DF2": [-5.937, -4.653], "rev-vdW-DF2 with spin–orbit coupling": [-5.798, -4.687], "optB86b-vdW": [-5.9, -4.597], "LDA": [-5.926, -4.658], "HSE06": [-6.114, -4.352]}, "their_places": {"r²SCAN+rVV10": ["Γ, with 32% and 68% on the layers from the bottom", "K, with 100% and 0% on the layers from the bottom"], "rev-vdW-DF2 with spin–orbit coupling": ["K, with 3% and 97% on the layers from the bottom", "0.55 of the way from Γ to K, with 62% and 38% on the layers from the bottom"], "HSE06": ["Γ, with 30% and 70% on the layers from the bottom", "K, with 100% and 0% on the layers from the bottom"]}}, "second hollow": {"sites": "AbA CbC", "energy_over_the_first_hollow_meV_per_cell": {"r²SCAN+rVV10": 24.71, "LDA": 41.11, "HSE06-D3(BJ)": 41.33}, "spacing_A": {"r²SCAN+rVV10": 3.426, "rev-vdW-DF2": 3.351, "optB86b-vdW": 3.365, "LDA": 3.311}, "potential's_step_mV": {"r²SCAN+rVV10": 53.1, "rev-vdW-DF2": 55.3, "optB86b-vdW": 54.7, "LDA": 54.5, "HSE06-D3(BJ)": 58.1}, "upward_force_left_on_the_upper_layer_eV_per_A_per_cell": {"HSE06-D3(BJ)": -0.139}, "electrons_moved_up_1e12_per_cm2": {"r²SCAN+rVV10": [-0.8]}, "shear_mode_of_rigid_layers_per_cm": {"r²SCAN+rVV10": 10.4, "optB86b-vdW": 10.2, "LDA": 8.7}, "breathing_mode_of_rigid_layers_per_cm": {"r²SCAN+rVV10": 26.9, "rev-vdW-DF2": 27.1, "optB86b-vdW": 26.9, "LDA": 24.6}, "gap_eV": {"r²SCAN+rVV10": 1.402, "rev-vdW-DF2": 1.379, "rev-vdW-DF2 with spin–orbit coupling": 1.161, "optB86b-vdW": 1.397, "LDA": 1.42, "HSE06": 1.791}, "valence_and_conduction_edges_against_the_vacuum_above_eV": {"r²SCAN+rVV10": [-5.925, -4.523], "rev-vdW-DF2": [-5.979, -4.6], "rev-vdW-DF2 with spin–orbit coupling": [-5.791, -4.63], "optB86b-vdW": [-5.941, -4.544], "LDA": [-6.011, -4.591], "HSE06": [-6.149, -4.358]}, "their_places": {"r²SCAN+rVV10": ["Γ, with 30% and 70% on the layers from the bottom", "K, with 100% and 0% on the layers from the bottom"], "rev-vdW-DF2 with spin–orbit coupling": ["K, with 1% and 99% on the layers from the bottom", "0.55 of the way from Γ to K, with 66% and 34% on the layers from the bottom"], "HSE06": ["Γ, with 28% and 72% on the layers from the bottom", "K, with 100% and 0% on the layers from the bottom"]}}, "bridge": {"sites": "midway between the hollows", "energy_over_the_first_hollow_meV_per_cell": {"r²SCAN+rVV10": 23.6, "LDA": 34.35, "HSE06-D3(BJ)": 42.75}, "spacing_A": {"r²SCAN+rVV10": 3.443, "LDA": 3.297}, "potential's_step_mV": {"r²SCAN+rVV10": 51.6, "LDA": 53.8, "HSE06-D3(BJ)": 56.8}, "upward_force_left_on_the_upper_layer_eV_per_A_per_cell": {"HSE06-D3(BJ)": -0.141}}, "eclipsed": {"sites": "AbA AcA", "energy_over_the_first_hollow_meV_per_cell": {"r²SCAN+rVV10": 68.29, "LDA": 71.3, "HSE06-D3(BJ)": 129.65}, "spacing_A": {"r²SCAN+rVV10": 3.853, "rev-vdW-DF2": 3.765, "optB86b-vdW": 3.771, "LDA": 3.771}, "potential's_step_mV": {"r²SCAN+rVV10": 40.1, "rev-vdW-DF2": 41.1, "optB86b-vdW": 40.7, "LDA": 37.6, "HSE06-D3(BJ)": 46.7}, "upward_force_left_on_the_upper_layer_eV_per_A_per_cell": {"HSE06-D3(BJ)": -0.119}}}, "sliding_between_the_hollows": {"change_in_the_step_from_the_first_to_the_second_mV": {"r²SCAN+rVV10": -3.4, "rev-vdW-DF2": -4.2, "optB86b-vdW": -4.3, "LDA": -7.8, "HSE06-D3(BJ)": -2.9}, "half_the_change_in_polarisation_pC_per_m": {"r²SCAN+rVV10": 0.015, "rev-vdW-DF2": 0.019, "optB86b-vdW": 0.019, "LDA": 0.035, "HSE06-D3(BJ)": 0.013}, "methods_agree_on_that_change's_sign": "yes", "methods_agree_on_the_lower_hollow": "yes", "barrier_from_the_lower_hollow_meV_per_cell": {"r²SCAN+rVV10": 26.93, "LDA": 41.85}, "barrier_from_the_lower_hollow_meV_per_A2": {"r²SCAN+rVV10": 2.969, "LDA": 4.76}, "barrier_from_the_higher_hollow_meV_per_cell": {"r²SCAN+rVV10": 2.22, "LDA": 0.75}, "largest_shear_stress_out_of_the_lower_hollow_MPa": {"r²SCAN+rVV10": 603.0, "LDA": 914.0}}, "r²SCAN+rVV10_along_the_long_diagonal": {"shift_from_the_eclipsed_stacking_A": [0.0, 0.934, 1.868, 2.335, 2.803, 3.27, 3.737, 4.671], "energy_meV_per_cell": [68.29, 43.75, 0.0, 10.49, 23.6, 26.81, 24.71, 48.53], "spacing_A": [3.853, 3.621, 3.292, 3.357, 3.443, 3.453, 3.426, 3.656], "potential's_step_mV": [40.1, 45.8, 56.4, 54.0, 51.6, 51.5, 53.1, 45.1]}, "r²SCAN+rVV10_structure_in_the_first_hollow": {"cell_A": [[2.8026, -1.6181, 0.0], [2.8026, 1.6181, 0.0], [0.0, 0.0, 24.0]], "fractional_positions": {"S": "0.0000 0.0000 0.2970; 0.3333 0.3333 0.7031", "Mo": "0.3333 0.3333 0.3605", "Se": "0.0000 0.0000 0.4311; 0.3333 0.3333 0.5683", "W": "0.0000 0.0000 0.6392"}}, "run_times": ["r²SCAN+rVV10 relaxation in VASP, 15 runs (3 to 6 atoms): 67 to 418 s each on 8 vCPUs (AMD EPYC, Intel Xeon).", "r²SCAN+rVV10 relaxation in VASP, 6 runs (6 atoms): 205 to 411 s each on 16 vCPUs (AMD EPYC).", "r²SCAN+rVV10 single point and bands in VASP, 2 runs (6 atoms): 193 to 197 s each on 16 vCPUs (AMD EPYC, Intel Xeon).", "r²SCAN+rVV10 single points in VASP, 2 runs (6 atoms): 409 to 602 s each on 8 vCPUs (AMD EPYC).", "rev-vdW-DF2 relaxation in VASP, 18 runs (3 to 6 atoms): 28 to 303 s each on 8 vCPUs (AMD EPYC, Intel Xeon).", "rev-vdW-DF2 single point and bands in VASP, 2 runs (6 atoms): 112 to 158 s each on 8 vCPUs (AMD EPYC).", "rev-vdW-DF2 single point and bands with spin–orbit coupling in VASP, 2 runs (6 atoms): 290 to 573 s each on 16 vCPUs (AMD EPYC, Intel Xeon).", "rev-vdW-DF2 single points in VASP, 2 runs (6 atoms): 242 to 253 s each on 8 vCPUs (AMD EPYC, Intel Xeon).", "optB86b-vdW relaxation in VASP, 18 runs (3 to 6 atoms): 32 to 432 s each on 8 vCPUs (AMD EPYC, Intel Xeon).", "optB86b-vdW single point and bands in VASP, 2 runs (6 atoms): 85 to 131 s each on 8 vCPUs (AMD EPYC).", "optB86b-vdW single points in VASP, 2 runs (6 atoms): 364 to 366 s each on 8 vCPUs (AMD EPYC, Intel Xeon).", "LDA relaxation in VASP, 18 runs (3 to 6 atoms): 14 to 390 s each on 8 vCPUs (AMD EPYC, Intel Xeon).", "LDA single point and bands in VASP, 2 runs (6 atoms): 123 to 140 s each on 8 vCPUs (AMD EPYC, Intel Xeon).", "LDA single points in VASP, 2 runs (6 atoms): 216 to 286 s each on 8 vCPUs (AMD EPYC).", "HSE06-D3(BJ) single point in VASP, 4 runs (6 atoms): 1,016 to 1,557 s each on 32 vCPUs (AMD EPYC).", "r²SCAN+rVV10 single points with spin in VASP, 2 runs (6 atoms): 403 to 415 s each on 8 vCPUs (AMD EPYC).", "r²SCAN+rVV10 single points of the layers, together and alone, in VASP, 2 runs (6 atoms): 289 to 292 s each on 8 vCPUs (AMD EPYC)."]}